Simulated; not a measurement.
{"formula": "CuCl2", "space_group": "C2/m", "property": "phonon spectrum", "method": {"name": "harmonic phonons by finite displacements in r²SCAN+rVV10", "program": "The DFT code for the forces and phonopy 4.13 for the dynamical matrices, with our own scripts for the force constants, their interpolation and the sums", "known_error": "In our tests of r²SCAN on magnetic insulators, mostly with a U, the highest optical frequency at Γ, without any longitudinal shift, was typically 1% from the measured one and at worst 35% (17 crystals), and the entropy, which lacks the spins' part, up to 22% too low (4). Those tests had phonopy's usual interpolation, and not this one, which hasn't been tested against measurement. It's least sure for the softest sound waves, which it can make too stiff or too soft, and so for the displacements, above all in layers, chains or molecules."}, "notes": ["The force constants are from frozen waves at 8 distinct wavevectors, on a superlattice that is at least 7 Å across.", "In its magnetic state the force constants repeat in a cell 2 times the primitive one, in which modes are counted.", "The LO–TO splitting is from Born charges and ε∞ found by perturbation theory with PBEsol+U, on the crystal as relaxed in PBEsol+U, with a U of 7 eV on Cu, so the longitudinal modes and the highest frequency are less sure than the rest.", "The modes are counted in a larger cell than the crystal's primitive one, and each wave holds several of the crystal's own. So Γ, the zone's boundary and a wave that doubles the cell are here the larger cell's, and no frequency counts as the crystal's value at one of those.", "The sums over the modes are given whether or not the crystal survives to each temperature, and leave out anharmonicity, thermal expansion and the spins' part.", "An instability between the calculated wavevectors could be missed, as could a weak one to a uniform strain.", "The Debye temperature is that of a Debye spectrum with the same mean frequency, and can lie far from the usual one, which rests on the sound waves.", "Wavevectors q are in the reciprocal axes of the conventional cell.", "The remaining notes are on the crystal's structure and ground state.", "Without a U, the gap in r²SCAN+rVV10 of a compound with moments on an open d shell can be several times too narrow.", "r²SCAN+rVV10 can choose the wrong magnetic order, or give one to a crystal that really has none."], "caution": "Some of these results are doubtful; see the notes after them.", "values": {"has_imaginary_modes": false, "highest_frequency_cm-1": 326, "dispersion_in_the_larger_cell_cm-1": {"(ζ, 0, 0)": {"ζ = 0": [0, 0, 0, 74, 104, 106, 114, 131, 135, 173, 174, 198, 280, 283, 287, 302, 316, 318], "ζ = 1/4*": [23, 25, 40, 75, 107, 107, 113, 136, 138, 173, 175, 195, 280, 283, 285, 301, 316, 320], "ζ = 1/2*": [42, 45, 67, 76, 106, 109, 111, 137, 159, 173, 175, 192, 279, 282, 285, 300, 317, 322], "ζ = 3/4*": [54, 59, 75, 77, 102, 106, 114, 136, 171, 175, 177, 195, 280, 286, 289, 301, 316, 320], "ζ = 1": [57, 64, 73, 79, 99, 105, 114, 135, 169, 175, 183, 198, 282, 289, 291, 302, 316, 318]}, "(0, ζ, 0)": {"ζ = 0": [0, 0, 0, 74, 102, 104, 106, 114, 135, 173, 174, 198, 282, 287, 302, 303, 311, 318], "ζ = 1/4*": [48, 59, 65, 79, 92, 98, 110, 136, 138, 142, 215, 219, 265, 267, 290, 292, 317, 322], "ζ = 1/2*": [42, 45, 67, 76, 106, 109, 111, 137, 159, 173, 175, 192, 279, 282, 285, 300, 317, 322], "ζ = 3/4*": [60, 67, 79, 82, 100, 101, 141, 142, 146, 161, 214, 218, 265, 270, 293, 294, 313, 315], "ζ = 1": [57, 64, 73, 79, 99, 105, 114, 135, 169, 175, 183, 198, 282, 289, 291, 302, 316, 318]}, "(0, 0, ζ)": {"ζ = 0": [0, 0, 0, 74, 103, 104, 106, 114, 135, 173, 174, 198, 280, 283, 287, 302, 315, 318], "ζ = 1/8*": [9, 10, 20, 74, 102, 105, 105, 114, 135, 172, 175, 197, 281, 284, 286, 302, 316, 319], "ζ = 1/4*": [17, 19, 37, 75, 99, 104, 106, 113, 134, 171, 176, 194, 281, 283, 284, 301, 318, 321], "ζ = 3/8*": [22, 25, 49, 76, 97, 103, 106, 113, 134, 170, 177, 191, 280, 281, 284, 301, 321, 323], "ζ = 1/2": [24, 27, 53, 76, 96, 103, 106, 113, 134, 170, 178, 189, 279, 281, 284, 301, 321, 324]}}, "density_of_states": {"bin_width_cm-1": 20, "percent_of_modes": [0, 2, 6, 10, 7, 14, 6, 4, 8, 3, 6, 1, 0, 9, 10, 11, 3]}, "mean_frequency_cm-1": 177, "mean_frequency_by_element_cm-1": {"Cu": 156, "Cl": 188}, "debye_temperature_of_the_mean_frequency_K": 340, "widest_gap_cm-1": 38, "branch_groups": [{"branches": 12, "range_cm-1": [0, 226], "kinetic_energy_percent": {"Cl": 65, "Cu": 35}}, {"branches": 6, "range_cm-1": [264, 326], "kinetic_energy_percent": {"Cl": 71, "Cu": 29}}], "zero_point_energy_meV_per_atom": 33.0, "vibrational_free_energy_meV_per_atom": {"50 K": 32, "100 K": 28, "200 K": 8, "298 K": -22, "600 K": -158, "1000 K": -397}, "vibrational_entropy_J_per_K_mol_atoms": {"50 K": 4.5, "100 K": 12.3, "200 K": 25.2, "298 K": 34.1, "600 K": 50.8, "1000 K": 63.4}, "isochoric_heat_capacity_J_per_K_mol_atoms": {"50 K": 7.8, "100 K": 15.1, "200 K": 21.3, "298 K": 23.1, "600 K": 24.5, "1000 K": 24.8}, "isochoric_specific_heat_at_298_K_J_per_g_K": 0.516, "mean_on_site_force_constant_N_per_m": {"Cu": 130, "Cl": 90}, "rms_displacement_along_one_axis_at_298_K_Å": {"Cu": 0.137, "Cl": 0.135}, "rms_displacement_along_one_axis_at_0_K_Å": {"Cu": 0.052, "Cl": 0.059}, "rms_displacement_by_axis_at_298_K_Å": {"Cu": {"a": 0.155, "b": 0.099, "c": 0.169}, "Cl": {"a": 0.154, "b": 0.11, "c": 0.155}}}, "measured": ["The measured heat capacity is 23.97 J/(K·mol of atoms), at 298 K (quoted by the CRC Handbook of Chemistry and Physics, 2000).", "The measured standard entropy is 36.02 J/(K·mol of atoms), at 298.15 K, from the measured heat capacity (Stout and Chisholm, The Journal of Chemical Physics, 1962).", "A measured heat capacity is at constant pressure, and so tends to lie above one at constant volume. It also includes any share of the spins and of the conduction electrons.", "A measured entropy includes any share of the spins and of the conduction electrons, and what expansion adds, which a value at a fixed volume leaves out.", "Measured: heat capacity 71.9 J/(mol K) (298.15 K).", "Measured: heat capacity 71.88 J/(mol K) (298 K).", "Measured: standard entropy 108.07 J/(mol K) (298 K).", "Measured: standard entropy 108.1 J/(mol K), or 36.03 J/(K·mol of atoms) (298.15 K, evaluated compilation).", "Measured: standard entropy 108.09 J/(mol K) (298 K)."], "structure": {"cell": {"a": 6.756, "b": 3.289, "c": 6.544, "beta": 118.97}, "sites": [["Cu", "2a", 0, 0, 0], ["Cl", "4i", 0.2715, 0, 0.7626]], "relaxed_in": "r²SCAN+rVV10", "starting_structure": "a measured one from the Crystallography Open Database"}, "ground_state": {"method": "r²SCAN+rVV10", "program": "dft", "energy_above_hull_meV_per_atom": 0, "magnetic_order": "antiferromagnetic"}, "notes_on_the_results": {"notes": ["For the interpolation, each force constant, apart from the dipoles' part, which is summed by Ewald's method, is shared among its pair's periodic images, with weights that fall as the seventh power of their distance, and the shares are then adjusted to meet Born and Huang's conditions of rotational invariance and zero stress. That leaves the modes at the superlattice's own wavevectors as they were calculated.", "At Γ the optical modes are at 74, 102, 104, 106, 114, 135, 173, 175, 198, 280, 283, 287, 302, 311 and 318 cm⁻¹. That is without the field of a longitudinal wave, which raises no mode above the highest.", "On the zone's boundary, where a wave doubles the cell, the lowest mode at each point is 24 cm⁻¹ at q = (0, 0, 1/2), 53 cm⁻¹ at q = (1/4, 1/4, 0), 56 cm⁻¹ at q = (1/4, 1/4, −1/2), 57 cm⁻¹ at q = (1, 0, 0), 58 cm⁻¹ at q = (1, 0, −1/2), 66 cm⁻¹ at q = (3/4, 1/4, 0) and 66 cm⁻¹ at q = (3/4, 1/4, −1/2). The softest has 52% of its kinetic energy on Cl and 48% on Cu, and moves the atoms mostly along b.", "The displacements are rough, since they rest on long waves that slide layers, chains or molecules past one another.", "The forces are those of its calculated antiferromagnetic order at 0 K.", "The dispersion's lines are in the reciprocal axes of the conventional cell, and run from Γ up to the wave that doubles the cell in which modes are counted, so each point also has the modes that are folded onto it. A point with * is interpolated, which is least sure for the lowest branches, and can make a real mode imaginary, or an imaginary one real. At ζ = 0 the longitudinal modes have their shift for that direction. On a superlattice under 10 Å across, a low mode with * can be off by half or more, as one was in our test of HfVGe. The moments make some equivalent directions unlike. Each line is only one of those, and its indices don't say which.", "The remaining notes are on the crystal's structure and ground state.", "Learned potentials relaxed some other structures of this formula and put them higher, and DFT didn't calculate them, so one may still be lower.", "A non-collinear magnetic order, of which none was calculated, is likely to be lower."]}, "run_times": {"this_property": ["r²SCAN+rVV10 single point, 82 runs (spin-polarised): from 7 s (12 atoms, 96 k-points) to 39 s (24 atoms, 48 k-points) on 16 vCPUs, summing to 28 min.", "PBEsol+U single point, 4 runs (12 atoms, spin-polarised): from 8 s (24 k-points, light settings) to 16 s (45 k-points) on 4 vCPUs (AMD EPYC), summing to 49 s.", "PBEsol+U search for the lowest filling of the orbitals, 2 runs (12 atoms, 12 k-points, spin-polarised, light settings): 5 to 10 s each on 4 vCPUs (AMD EPYC).", "PBEsol+U relaxation, 3 runs (12 atoms, spin-polarised): from 11 s (75 k-points, 2 steps) to 20 s (80 k-points, 9 steps) on 16 vCPUs (AMD EPYC), summing to 47 s.", "PBEsol+U single point with band energies, 3 runs (12 atoms, 160 k-points, spin-polarised): from 14 s (bands at 30 k-points) to 25 s (bands at 98 k-points) on 16 vCPUs, summing to 59 s.", "PBEsol+U DFPT permittivity and Born charges with their ground state (12 atoms, 96 k-points, 294-point k-mesh for the density and further k-points of its own for the field's response, spin-polarised): 2.9 min on 16 vCPUs (AMD EPYC).", "phonopy, phonon spectrum and thermal properties from given force constants (6 atoms): 3 s on 4 vCPUs (AMD EPYC).", "phonopy, phonon spectrum and thermal properties from given force constants (6 atoms): 19 s on 1 vCPU (Intel Xeon).", "phonopy, phonon density of states from given force constants (6 atoms): 7 s on 1 vCPU (Intel Xeon).", "phonopy, phonon dispersion from given force constants (6 atoms): 1 s on 1 vCPU (Intel Xeon).", "Together these used 8.8 vCPU-hours."]}}